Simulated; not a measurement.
{"formula": "NdOs4P12", "space_group": "Im-3", "property": "surface energy and work function", "of": {"face": "(2 1 1)", "terminations": ["P, with NdOs2 at 0.23 Å beneath it as cut", "P, with P at 0.23 Å, P at 0.71 Å, P at 0.95 Å and Os2P2 at 1.18 Å beneath it as cut"]}, "method": {"name": "r²SCAN on a slab", "program": "our DFT code", "known_error": "In our r²SCAN tests, work functions were 0.2 eV too low on average and up to 0.7 (37 faces of 16 crystals), and five elements' mean surface energies within 21% of measurement; compounds' are untested."}, "notes": ["The surface stress is rough: in our test on one face of a metal, it went from 0.8 to 1.9 N/m with the mesh and the thickness.", "The cut breaks 10.0 Os–P (2.37 Å), 6.2 Nd–P (3.12 Å), 5.0 Nd–Os (3.51 Å) and 5.0 P–P (2.32 Å) bonds per nm², for the two new faces together.", "The slab's two sides differ, so its energy and stress are their means, and any pair of numbers is in the order of the terminations.", "The slab is bare and stoichiometric. A learned potential (PET-OMat) chose its cut and starting positions, from which r²SCAN relaxed it, with its middle held. A reconstruction may have been missed, and no other thickness was tried.", "The values leave out spin–orbit coupling.", "The remaining notes are on the crystal's structure and ground state.", "Nd is calculated as trivalent, with its 4f electrons held in the core, so their moment and levels are left out. Its PAW file is pslibrary's, regenerated with an added f projector that was set by agreement with VASP.", "The ground state's values with spin–orbit coupling are our DFT code's without it, plus the changes that VASP finds in r²SCAN, since our DFT code can't add it with our PAW files that hold 4f electrons in the core."], "structure": {"cell": {"a": 8.099}, "sites": [["Nd", "2a", 0, 0, 0], ["Os", "8c", 0.25, 0.25, 0.25], ["P", "24g", 0, 0.1431, 0.357]], "relaxed_in": "r²SCAN", "starting_structure": "a calculated one from the Materials Project", "slab": {"atoms": 68, "thickness_A": 13.2, "surface_cell": {"a": 7.01, "b": 11.45, "gamma": 90.0}}}, "values": {"mean_surface_energy_J_per_m2": 1.86, "work_function_eV": [4.14, 5.08], "mean_tensile_surface_stress_averaged_over_directions_N_per_m": -0.2, "outer_atoms_move_out_from_slab_middle_A": [{"P": -0.07}, {"P": -0.21}]}, "ground_state": {"method": "r²SCAN", "program": "our DFT code", "energy_above_hull_meV_per_atom": 15, "magnetic_order_without_4f_moments": "none"}, "notes_on_the_results": {"notes": ["Another cut of this face gives 1.9 J/m², as the mean of its two sides."]}, "run_times": {"this_property": ["The learned potential PET-OMat, first guess at the structure, which DFT may not use (17 atoms): 9 s on 4 vCPUs (AMD EPYC).", "The learned potential PET-OMat, screening and relaxations of candidate slabs, 4 runs: from 89 s (at most 112 atoms, 1 face) to 3.6 min (at most 112 atoms, 7 faces) on 16 vCPUs (AMD EPYC), summing to 9.5 min.", "Our DFT code, r²SCAN relaxation in a fixed cell, 5 runs (cell with vacuum): from 35 s (51 atoms, 25 k-points, 6 steps) to 6.8 min (68 atoms, 24 k-points, 11 steps) on 16 vCPUs, summing to 14 min.", "Our DFT code, r²SCAN single point, 9 runs: from 45 s (17 atoms, 768 k-points) to 3.0 min (68 atoms, 40 k-points, cell with vacuum) on 16 vCPUs, summing to 14 min.", "Together these used 10 vCPU-hours.", "These runs were for 5 cuts of its faces together."]}}